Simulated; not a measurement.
{"formula": "Co(VO)2(PO4)2", "space_group": "P2_1/c", "property": "magnetic ground state among collinear orders", "method": {"name": "r²SCAN+U (U = 2.3 eV on Co and 1 eV on V)", "program": "dft", "known_error": "On oxides and halides with a U in our tests, it told rightly whether a magnet has a net moment or is an antiferromagnet in 158 of 184, missed measured ordered moments by 0.3 μB on average, and gave an order to 10 of 11 that really have none. Its competing phases and elements may have used one too. Put on one zero, their energies agreed within 0.13 meV per atom in nine of ten, but about one magnetic run in fifty ended in another state."}, "notes": ["The moments are spins alone, and a site's is that within a sphere whose radius is about 0.4 of its atom's shortest bond.", "A label such as O3 counts that element's sites, in the structure's order.", "In our tests on oxides, the gap in r²SCAN with a U missed measured ones by 0.5 eV on average, and was about as often too wide as too narrow."], "caution": "Some of these results are doubtful; see the notes after them.", "values": {"magnetic_order": "antiferromagnetic", "kind_of_order_is_decided_in_this_method": true, "net_moment_μB_per_formula_unit": 0.0, "site_moments_μB": {"Co": [2.6, -2.6], "V": [0.75, -0.75], "O3": [0.08, -0.08]}, "list_of_orders": [{"order": "the ground state's order (spins opposed in half of the Co–V pairs at 2.90 Å, all of the V–V pairs at 4.58 Å and all of the Co–V pairs at 5.10 Å)", "energy_meV_per_magnetic_atom": -1.5}, {"order": "spins opposed in none of the Co–V pairs at 2.90 Å, all of the V–V pairs at 4.58 Å and all of the Co–V pairs at 5.10 Å", "energy_meV_per_magnetic_atom": -1.3}, {"order": "spins opposed in half of the Co–V pairs at 2.90 Å, none of the V–V pairs at 4.58 Å and none of the Co–V pairs at 5.10 Å", "energy_meV_per_magnetic_atom": -0.6}, {"order": "parallel spins", "energy_meV_per_magnetic_atom": 0}, {"order": "spins opposed in all of the Co–V pairs at 2.90 Å, all of the V–V pairs at 4.58 Å and none of the Co–V pairs at 5.10 Å", "energy_meV_per_magnetic_atom": 10.4}, {"order": "Co opposed to V (spins opposed in all of the Co–V pairs at 2.90 Å, none of the V–V pairs at 4.58 Å and all of the Co–V pairs at 5.10 Å)", "energy_meV_per_magnetic_atom": 10.4}]}, "structure": {"cell": {"a": 7.289, "b": 7.304, "c": 7.356, "beta": 119.97}, "sites": [["Co", "2a", 0, 0, 0], ["V", "4e", 0.2623, 0.2228, 0.4611], ["P", "4e", 0.252, 0.6234, 0.249], ["O", "4e", 0.0538, 0.7489, 0.1452], ["O", "4e", 0.2274, 0.0027, 0.9058], ["O", "4e", 0.2358, 0.1609, 0.2328], ["O", "4e", 0.2658, 0.5083, 0.0849], ["O", "4e", 0.4406, 0.7512, 0.3601]], "relaxed_in": "r²SCAN+U (U = 2.3 eV on Co and 1 eV on V)", "starting_structure": "a calculated one from the Materials Project"}, "ground_state": {"method": "r²SCAN+U", "program": "dft", "energy_above_hull_meV_per_atom": 0}, "notes_on_the_results": {"notes": ["By their coarse meshes of k-points, the list's energies can be several meV off.", "Spins are opposed in half of the Co–V pairs at 2.90 Å and in none at 3.37 Å.", "This is the lowest state found from 19 collinear starts. The list's distances and energies, per Co or V atom, are from rougher runs with fewer k-points, on the structure relaxed from parallel spins. With the full k-points, and relaxed only where that promised a gain, this state lies 1.4 meV per Co or V atom below parallel spins. Relaxing this order promised next to no gain, so its structure is the one to which the parallel start relaxed. The list leaves out further states, from +1.8 up.", "The electrons with a U may settle in several states, and this is the lowest that a search found in this cell."]}}